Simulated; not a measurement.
{"film": "amorphous AlN", "guest": "Co", "method": "Plane-wave PAW DFT in our DFT code, at Γ, in fixed periodic cells with one added atom of the guest. Many starts were proposed by a learned potential, and r²SCAN found every structure here, with a cutoff of 330 eV, coarse grids and a held total spin. Energies are single points at those structures, with a free spin and the program's search for lower electronic states, in r²SCAN, r²SCAN+rVV10 and PBEsol at 570 eV, and in HSE06 and DD-PBE0 at 510 eV. (The cutoffs are smooth, and the program's warnings quote their upper ends, 10% higher.) Another method may prefer another site, spin or path than r²SCAN's. DD-PBE0 is PBE0 with 1/ε∞ of exact exchange, here 0.23. A full shell with a wide gap was tested for a magnetic state only in r²SCAN. There is no spin–orbit coupling, and no thermal or zero-point term. A cell's highest filled and lowest empty Kohn–Sham levels are given where they lie at the guest, shifted for its images, which can put them outside the gap.", "cells": "The film is modelled by 6 periodic cells, with no surface, which were chosen from 12 for a low energy and a wide gap. First the learned potential PET-MAD-S 1.6 quenched them from the melt at a median rate of about 100 K/ps, with springs to keep hot anions from pairing. r²SCAN, in an earlier build of our DFT code, then aged each by keeping whichever of over 100 local disturbances lowered it, and r²SCAN+rVV10 relaxed it to zero stress. This record uses 3 of them.", "check_against_measurements": "We found no measured energy of solution or charge level to check these against. Ten ions' bonds in silica, two silicate glasses and As₂Se₃ were a mean of 3.7% from those in X-ray absorption, and mostly too long, which missed our mark of 3%. The measured ions have compensating charges nearby, which these lack, and six are in a glass of another composition.", "known_errors": "Cells scatter by a median 0.14 eV, and in 10 trials another seed's first search moved the stablest energy by a mean of 0.15 eV (each about 6% of a typical one), and at worst by 0.65 eV. In cells four times as large, 9 energies at charge +1 moved by a mean of 0.02 eV (about 1%), 16 at +2 by 0.10 eV (2%), and 10 at higher charges by 0.25 eV (5%), and at worst by 0.53 eV. About a tenth of charged sites have a potential that is centred away from the guest, and can be further off. VASP's r²SCAN, at the same structures, differed from 21 energies of solution by a mean of 0.04 eV (1.5%). A search twice as hard found a site over 0.1 eV lower for 16 of 81 charges, and ended that much higher for 3. Real films have rarer and deeper sites, and other defects, than a few small cells do, and their density may differ.", "film_alone": {"atoms_in_a_cell": {"Al": 54, "N": 54}, "density_g_per_cm3": 3.11, "r²SCAN_permittivity_at_Γ_as_a_median_of_three_cells": {"static": 9.71, "optical": 4.26}, "gap_at_Γ_eV": {"r²SCAN": 2.81, "r²SCAN+rVV10": 2.77, "PBEsol": 2.27, "HSE06": 3.54, "DD-PBE0": 4.12}}, "definitions": "An energy of solution is that of moving one atom from its own crystal (ferromagnetic hcp Co, relaxed in each semilocal method on a dense mesh), or from the vacuum, to the lowest site found in a cell. Any electrons go to or from the middle of that method's gap. A real contact sets another Fermi level, and each eV higher adds the charge × 1 eV, so a negative energy needn't mean that the metal dissolves. A charge is the whole cell's, and needn't be the guest's oxidation state. Its images are corrected by Kumagai and Oba's scheme. Charges from −1 to +3 were tried. A learned potential relaxed over 100 starts in a cell, in its voids and its bonds, and at each charge r²SCAN relaxed the lowest few and some others. The guest replaces no atom, so a slow reaction with the film could end lower. A charge has values only if r²SCAN leaves no loose electron, hole or spin in the film in at least half of the cells, though the film's own bonds may take up or give a pair of electrons. A level under 0 or over the gap lies in a band. Two of the film's atoms count as bonded up to 0.33 Å over their covalent radii's sum, unless both are Si, Ge, B or P and they share two or more N, O or C neighbours. A bond is listed as broken or made only if their distance also changes by over 0.5 Å, and a metal's contacts with metals, Si or Ge aren't listed.", "stablest_charge_at_mid-gap": {"r²SCAN": "+1", "r²SCAN+rVV10": "+1", "PBEsol": "0", "HSE06": "+1", "DD-PBE0": "+1"}, "its_mean_energy_of_solution_eV": {"from_its_crystal": {"r²SCAN": 1.52, "r²SCAN+rVV10": 1.46, "PBEsol": 1.65}, "from_the_free_atom": {"r²SCAN": -3.11, "r²SCAN+rVV10": -3.43, "PBEsol": -4.17, "HSE06": -2.57, "DD-PBE0": -2.65}}, "references'_moments_μB": {"the_free_atom": 3.0, "an_atom_of_its_crystal": {"r²SCAN": 1.8, "r²SCAN+rVV10": 1.7, "PBEsol": 1.6}}, "mean_charge_levels_over_the_valence_edge_eV": {"r²SCAN": {"+3/+2": -0.29, "+2/+1": 0.46, "+1/0": 1.61, "0/−1": 2.24}, "r²SCAN+rVV10": {"+3/+2": -0.28, "+2/+1": 0.47, "+1/0": 1.6, "0/−1": 2.22}, "PBEsol": {"+3/+2": -0.4, "+2/+1": 0.4, "+1/0": 1.05, "0/−1": 2.09}, "HSE06": {"+3/+2": 0.18, "+2/+1": 1.04, "+1/0": 2.46, "0/−1": 2.8}, "DD-PBE0": {"+3/+2": 0.46, "+2/+1": 1.32, "+1/0": 2.7, "0/−1": 3.09}}, "methods_agree_on": {"the_stablest_charge": false, "the_sign_from_its_crystal": true, "the_sign_from_the_free_atom": true}, "by_charge": {"−1": {"mean_from_its_crystal_eV": {"r²SCAN": 2.55, "r²SCAN+rVV10": 2.51, "PBEsol": 2.6}, "mean_from_the_free_atom_eV": {"r²SCAN": -2.07, "r²SCAN+rVV10": -2.39, "PBEsol": -3.22, "HSE06": -0.86, "DD-PBE0": -0.98}, "r²SCAN_lowest_sites": {"cell 1": {"from_its_crystal_eV": 2.88, "charge_correction_in_that_eV": 0.22, "film's_bonds_changed": {"broken": {"Al–N": 1}, "made": {"Al–N": 1}}, "neighbours_Å": "N 1.95, N 2.01, Al 2.13, N 2.29, Al 2.44", "guest's_Bader_charge_e": -0.78, "cell's_moment_μB": 0, "highest_filled_level": {"over_the_film's_valence_edge_eV": 2.16, "share_on_the_guest": 0.81}, "atoms_within_3.6_Å_of_the_guest_xyz": "N 0.88 1.73 0.18; N -1.26 -1.56 0.17; Al -1.53 0.11 -1.48; N 1.20 -0.70 1.82; Al 1.55 -0.01 -1.89; Al 2.16 0.63 1.01; Al -0.11 -2.07 1.48; N 2.92 0.15 -0.63; Al -2.83 -0.76 0.78; Al 0.13 2.68 1.51; Al 0.73 2.73 -1.36; Al 0.09 -0.12 3.25; N -0.55 1.56 2.83; N -3.31 -0.02 -0.91; N -1.29 0.59 -3.17; Al -1.58 -2.97 -0.98"}, "cell 2": {"from_its_crystal_eV": 2.36, "charge_correction_in_that_eV": 0.1, "film's_bonds_changed": {"broken": {"Al–N": 3}, "made": {"Al–N": 1}}, "neighbours_Å": "N 2.20, N 2.25, Al 2.43, Al 2.45, Al 2.47, N 2.47, N 2.52, Al 2.57, Al 2.90", "guest's_Bader_charge_e": -0.71, "cell's_moment_μB": 2.0, "guest's_Hirshfeld_moment_μB": 1.78, "highest_filled_level": {"over_the_film's_valence_edge_eV": 0.96, "share_on_the_guest": 0.29}, "lowest_empty_level": {"over_the_film's_valence_edge_eV": 3.01, "share_on_the_guest": 0.61}, "atoms_within_3.6_Å_of_the_guest_xyz": "N 0.60 2.11 -0.14; N -0.60 0.32 -2.14; Al -0.94 -2.19 0.48; Al -2.20 -0.22 -1.05; Al 0.27 -0.07 2.45; N -2.23 1.04 0.27; N 0.38 -2.32 -0.91; Al 2.14 1.26 0.68; Al 0.43 -1.24 -2.49; Al -1.25 2.57 0.08; N 2.86 -0.30 -0.06; Al 0.28 2.12 -1.96; Al 2.05 -2.05 0.08; N 1.65 1.24 2.47; Al -2.41 0.66 2.14; N -2.63 -1.93 -0.44; N -0.95 1.25 3.06"}, "cell 3": {"from_its_crystal_eV": 2.41, "charge_correction_in_that_eV": 0.15, "film's_bonds_changed": {"broken": {"Al–N": 4}, "made": {"Al–N": 2}}, "neighbours_Å": "N 1.95, N 2.16, Al 2.31, N 2.36, Al 2.45, Al 2.77", "guest's_Bader_charge_e": -0.67, "cell's_moment_μB": 2.0, "guest's_Hirshfeld_moment_μB": 1.7, "highest_filled_level": {"over_the_film's_valence_edge_eV": 1.91, "share_on_the_guest": 0.29}, "atoms_within_3.6_Å_of_the_guest_xyz": "N -0.53 1.80 0.55; N 1.69 -1.28 -0.39; Al -1.38 -1.51 -1.07; N 0.32 1.20 -2.01; Al 1.40 -0.31 -1.99; Al 0.54 -2.58 0.20; Al -1.76 -1.41 1.62; Al 0.41 2.64 -0.88; Al -2.27 1.54 1.18; Al -1.39 1.07 -2.57; Al 0.37 2.47 1.94; N -0.25 -2.62 1.88; N -2.27 -0.51 -2.32; N -2.90 -1.72 0.15; Al 3.14 -1.16 0.72; N -2.28 0.17 2.56"}}}, "0": {"mean_from_its_crystal_eV": {"r²SCAN": 1.72, "r²SCAN+rVV10": 1.67, "PBEsol": 1.65}, "mean_from_the_free_atom_eV": {"r²SCAN": -2.91, "r²SCAN+rVV10": -3.22, "PBEsol": -4.17, "HSE06": -1.89, "DD-PBE0": -2.01}, "r²SCAN_lowest_sites": {"cell 1": {"from_its_crystal_eV": 1.97, "film's_bonds_changed": {"broken": {"Al–N": 1}, "made": {"Al–N": 1}}, "neighbours_Å": "N 1.88, N 1.96, Al 2.17, N 2.29, Al 2.64", "guest's_Bader_charge_e": -0.29, "cell's_moment_μB": 1.0, "guest's_Hirshfeld_moment_μB": 1.13, "highest_filled_level": {"over_the_film's_valence_edge_eV": 1.1, "share_on_the_guest": 0.64}, "lowest_empty_level": {"over_the_film's_valence_edge_eV": 2.68, "share_on_the_guest": 0.78}, "atoms_within_3.6_Å_of_the_guest_xyz": "N 0.86 1.67 0.12; N -1.19 -1.54 0.11; Al -1.53 0.03 -1.54; N 1.24 -0.73 1.79; Al 2.21 0.61 1.00; Al -0.07 -2.11 1.46; Al 1.69 0.01 -2.03; Al -2.81 -0.78 0.75; N 2.93 0.14 -0.66; Al 0.17 2.66 1.47; Al 0.77 2.73 -1.42; Al 0.13 -0.14 3.21; N -0.51 1.54 2.79; N -3.28 -0.05 -0.94; N -1.16 0.55 -3.18; Al -1.54 -3.00 -1.02"}, "cell 2": {"from_its_crystal_eV": 1.69, "film's_bonds_changed": {"broken": {"Al–N": 4}, "made": {"Al–N": 2}}, "neighbours_Å": "N 1.89, N 1.91, Al 2.34, Al 2.39, Al 2.40, N 2.42", "guest's_Bader_charge_e": -0.37, "cell's_moment_μB": 1.0, "guest's_Hirshfeld_moment_μB": 1.06, "highest_filled_level": {"over_the_film's_valence_edge_eV": 1.26, "share_on_the_guest": 0.71}, "lowest_empty_level": {"over_the_film's_valence_edge_eV": 2.6, "share_on_the_guest": 0.78}, "atoms_within_3.6_Å_of_the_guest_xyz": "N 0.07 0.77 -1.72; N -0.59 -0.82 1.62; Al 2.25 0.64 -0.08; Al -1.78 0.95 -1.28; Al 1.35 -1.87 -0.66; N -0.49 2.16 0.98; Al -0.68 0.97 2.38; Al -2.36 -1.30 0.96; N 2.65 -1.08 0.42; N -2.93 0.28 0.14; Al 0.29 -0.68 -2.90; Al 1.04 3.06 0.60; Al 1.30 2.13 -2.31; Al 0.00 -2.29 2.57; N 2.00 -1.50 -2.43; N 2.64 2.00 1.14"}, "cell 3": {"from_its_crystal_eV": 1.5, "film's_bonds_changed": {"broken": {"Al–N": 3}, "made": {"Al–N": 2}}, "neighbours_Å": "N 1.93, N 1.96, Al 2.28, N 2.37, Al 2.41, Al 3.00", "guest's_Bader_charge_e": -0.25, "cell's_moment_μB": 1.0, "guest's_Hirshfeld_moment_μB": 1.14, "highest_filled_level": {"over_the_film's_valence_edge_eV": 1.1, "share_on_the_guest": 0.7}, "atoms_within_3.6_Å_of_the_guest_xyz": "N -0.72 1.71 0.53; N 1.37 -1.34 -0.40; Al -1.45 -1.42 -1.04; N 0.21 1.21 -2.03; Al 1.26 -0.31 -2.04; Al 0.26 2.62 -0.87; Al 0.36 -2.79 0.17; Al -1.95 -1.46 1.76; Al 0.19 2.42 1.93; Al -2.46 1.53 1.21; Al -1.50 1.10 -2.59; Al 2.91 -1.20 0.70; N -0.41 -2.63 1.84; N -2.37 -0.49 -2.29; N -2.92 -1.66 0.18; N 1.93 1.90 2.31; N -2.46 0.16 2.59"}}}, "+1": {"mean_from_its_crystal_eV": {"r²SCAN": 1.52, "r²SCAN+rVV10": 1.46, "PBEsol": 1.74}, "mean_from_the_free_atom_eV": {"r²SCAN": -3.11, "r²SCAN+rVV10": -3.43, "PBEsol": -4.08, "HSE06": -2.57, "DD-PBE0": -2.65}, "r²SCAN_lowest_sites": {"cell 1": {"from_its_crystal_eV": 1.69, "charge_correction_in_that_eV": 0.2, "film's_bonds_changed": {"made": {"Al–N": 1}}, "neighbours_Å": "N 1.78, N 1.83", "guest's_Bader_charge_e": 0.39, "cell's_moment_μB": 2.0, "guest's_Hirshfeld_moment_μB": 1.8, "highest_filled_level": {"over_the_film's_valence_edge_eV": -0.3, "share_on_the_guest": 0.72}, "lowest_empty_level": {"over_the_film's_valence_edge_eV": 1.99, "share_on_the_guest": 0.79}, "atoms_within_3.6_Å_of_the_guest_xyz": "N 1.17 1.25 0.47; N -1.29 -1.09 -0.71; Al -1.06 0.03 -2.15; Al -2.50 -0.45 0.79; Al -0.09 -2.65 -0.44; Al 0.02 2.63 0.89; Al 2.12 0.28 1.78; Al 2.10 1.79 -0.99; N 1.55 -2.36 -1.38; N -1.86 -0.27 2.56; Al -0.30 -1.29 2.90; N -0.32 -2.76 1.56; N -3.13 1.19 0.29; N -0.96 3.20 -0.58; N 0.21 -0.17 -3.38; Al 1.77 -1.10 -2.72; N 2.61 0.46 -2.20; Al -2.43 2.24 -1.07; N 1.11 -0.10 3.30; N -0.29 2.40 2.62; N 3.12 -1.25 1.26"}, "cell 2": {"from_its_crystal_eV": 1.39, "charge_correction_in_that_eV": 0.17, "film's_bonds_changed": {"broken": {"Al–N": 2}, "made": {"Al–N": 1}}, "neighbours_Å": "N 1.92, N 1.92, N 2.25, Al 2.43, Al 2.56", "guest's_Bader_charge_e": 0.37, "cell's_moment_μB": 2.0, "guest's_Hirshfeld_moment_μB": 1.81, "highest_filled_level": {"over_the_film's_valence_edge_eV": 0.58, "share_on_the_guest": 0.73}, "lowest_empty_level": {"over_the_film's_valence_edge_eV": 2.37, "share_on_the_guest": 0.71}, "atoms_within_3.6_Å_of_the_guest_xyz": "N -0.18 1.13 -1.54; N -0.97 -0.34 1.63; N 2.15 -0.51 0.39; Al 2.07 1.25 -0.14; Al 1.55 -1.87 -0.80; Al -1.75 1.87 -0.76; Al -0.02 -0.22 -2.87; Al -1.07 1.46 2.31; Al -2.71 -0.76 0.90; N -1.08 2.71 0.85; Al -0.37 -1.81 2.56; N 1.73 -1.05 -2.48; N -3.16 0.87 0.05; N 1.98 2.48 1.18; N 0.35 -3.37 -0.67; Al 2.44 -1.03 2.23; N -2.72 -2.27 -0.32"}, "cell 3": {"from_its_crystal_eV": 1.48, "charge_correction_in_that_eV": 0.22, "film's_bonds_changed": {"broken": {"Al–N": 3}, "made": {"Al–N": 2}}, "neighbours_Å": "N 1.88, N 1.88, N 2.28, Al 2.41", "guest's_Bader_charge_e": 0.29, "cell's_moment_μB": 2.0, "guest's_Hirshfeld_moment_μB": 1.76, "highest_filled_level": {"over_the_film's_valence_edge_eV": 0.07, "share_on_the_guest": 0.64}, "lowest_empty_level": {"over_the_film's_valence_edge_eV": 1.67, "share_on_the_guest": 0.74}, "atoms_within_3.6_Å_of_the_guest_xyz": "N -0.81 1.62 0.51; N 1.15 -1.42 -0.45; N 0.13 1.08 -2.00; Al -1.48 -1.56 -1.10; Al 1.21 -0.40 -2.12; Al 0.19 2.54 -0.91; Al 0.28 -2.98 0.16; Al 0.10 2.32 1.91; Al 2.80 -1.31 0.66; Al -2.06 -1.60 1.80; Al -2.56 1.44 1.20; Al -1.55 1.01 -2.65; N -0.50 -2.73 1.81; N -2.38 -0.59 -2.30; N -2.90 -1.73 0.14; N 1.85 1.80 2.27; Al 2.90 1.97 0.74"}}}, "+2": {"mean_from_its_crystal_eV": {"r²SCAN": 2.46, "r²SCAN+rVV10": 2.38, "PBEsol": 2.47}, "mean_from_the_free_atom_eV": {"r²SCAN": -2.16, "r²SCAN+rVV10": -2.51, "PBEsol": -3.35, "HSE06": -1.84, "DD-PBE0": -1.91}, "r²SCAN_lowest_sites": {"cell 1": {"from_its_crystal_eV": 2.56, "charge_correction_in_that_eV": 0.68, "film's_bonds_changed": {"broken": {"Al–N": 2}, "made": {"Al–N": 1}}, "neighbours_Å": "N 1.85, N 1.97, N 2.04, N 2.33, Al 2.38", "guest's_Bader_charge_e": 0.74, "cell's_moment_μB": 1.0, "guest's_Hirshfeld_moment_μB": 0.99, "highest_filled_level": {"over_the_film's_valence_edge_eV": -0.28, "share_on_the_guest": 0.63}, "lowest_empty_level": {"over_the_film's_valence_edge_eV": 1.41, "share_on_the_guest": 0.5}, "atoms_within_3.6_Å_of_the_guest_xyz": "N -1.59 -0.87 -0.35; N 0.88 -1.73 -0.31; N 1.72 0.99 -0.45; N -1.07 2.07 0.15; Al 0.66 2.10 0.91; Al 1.86 -0.75 -1.54; Al -0.89 -2.14 1.10; Al -2.44 0.78 -0.20; N 0.30 0.97 2.37; Al -1.01 -1.16 -2.13; N 0.54 -2.03 2.39; Al 1.41 -0.42 2.84; Al 1.96 -2.30 1.15; N 0.76 -0.75 -3.09; Al 3.21 0.76 0.73; N 2.88 -0.80 1.66; Al 1.94 2.17 -1.88; Al 0.30 -3.33 -1.05; Al -1.00 3.13 -1.31"}, "cell 2": {"from_its_crystal_eV": 2.17, "charge_correction_in_that_eV": 0.66, "film's_bonds_changed": {"broken": {"Al–N": 3}, "made": {"Al–N": 2}}, "neighbours_Å": "N 1.82, N 1.88, N 2.06, Al 2.44, Al 2.45", "guest's_Bader_charge_e": 0.69, "cell's_moment_μB": 3.0, "guest's_Hirshfeld_moment_μB": 2.27, "lowest_empty_level": {"over_the_film's_valence_edge_eV": 0.75, "share_on_the_guest": 0.68}, "atoms_within_3.6_Å_of_the_guest_xyz": "N 0.17 0.33 -1.78; N -0.55 -1.06 1.44; N -0.42 1.83 0.83; Al -1.79 0.65 -1.53; Al 2.40 0.37 -0.34; Al -0.66 0.71 2.31; N -2.88 0.01 -0.08; Al -2.33 -1.58 0.75; N 2.63 -1.35 0.17; Al 1.10 2.75 0.39; Al 0.38 -1.05 -3.08; N 2.70 1.71 0.91; Al 1.32 1.79 -2.57; Al 0.05 -2.57 2.36; Al 2.03 -2.70 -0.99"}, "cell 3": {"from_its_crystal_eV": 2.66, "charge_correction_in_that_eV": 0.77, "film's_bonds_changed": {"broken": {"Al–N": 3}, "made": {"Al–N": 2}}, "neighbours_Å": "N 1.78, N 1.85, N 2.18", "guest's_Bader_charge_e": 0.8, "cell's_moment_μB": 3.0, "guest's_Hirshfeld_moment_μB": 2.28, "lowest_empty_level": {"over_the_film's_valence_edge_eV": 0.33, "share_on_the_guest": 0.65}, "atoms_within_3.6_Å_of_the_guest_xyz": "N -0.75 1.53 0.53; N 0.56 -1.62 -0.70; N 0.17 0.93 -1.97; Al -1.31 -1.84 -1.21; Al 1.18 -0.59 -2.21; Al 0.29 2.43 -0.94; Al 0.21 2.18 1.93; Al -2.52 1.26 1.22; Al -1.50 0.82 -2.67; Al -2.00 -1.80 1.79; Al 0.23 -3.25 0.16; N -2.73 -1.92 0.10; N -2.26 -0.80 -2.32; N 1.94 1.63 2.26; N -0.44 -2.92 1.82; Al 2.98 1.79 0.74; N -2.47 -0.14 2.56"}}}, "+3": {"mean_from_its_crystal_eV": {"r²SCAN": 4.16, "r²SCAN+rVV10": 4.04, "PBEsol": 4.0}, "mean_from_the_free_atom_eV": {"r²SCAN": -0.47, "r²SCAN+rVV10": -0.85, "PBEsol": -1.82, "HSE06": -0.24, "DD-PBE0": -0.31}, "r²SCAN_lowest_sites": {"cell 1": {"from_its_crystal_eV": 4.21, "charge_correction_in_that_eV": 1.62, "film's_bonds_changed": {"broken": {"Al–N": 2}, "made": {"Al–N": 1}}, "neighbours_Å": "N 1.85, N 1.89, N 2.01, N 2.29, Al 2.40", "guest's_Bader_charge_e": 1.04, "cell's_moment_μB": 2.0, "guest's_Hirshfeld_moment_μB": 1.73, "lowest_empty_level": {"over_the_film's_valence_edge_eV": -0.05, "share_on_the_guest": 0.38}, "atoms_within_3.6_Å_of_the_guest_xyz": "N -1.62 -0.73 -0.52; N 0.80 -1.62 -0.58; N 1.55 1.09 -0.68; N 0.14 1.04 2.03; Al 0.49 2.26 0.63; N -1.25 2.26 -0.06; Al -1.15 -2.13 0.96; Al 1.75 -0.63 -1.84; Al -2.55 0.91 -0.41; Al -1.16 -1.06 -2.35; N 0.36 -1.94 2.14; Al 1.26 -0.34 2.62; Al 1.82 -2.22 0.93; N 2.71 -0.70 1.43; Al 3.05 0.86 0.50; N 0.58 -0.63 -3.31; Al 0.13 -3.23 -1.26; Al 1.75 2.27 -2.13"}, "cell 2": {"from_its_crystal_eV": 3.97, "charge_correction_in_that_eV": 1.65, "film's_bonds_changed": {"broken": {"Al–N": 1}, "made": {"Al–N": 1}}, "neighbours_Å": "N 1.90, N 1.93, N 1.94, N 2.18, Al 2.41, Al 2.46", "guest's_Bader_charge_e": 1.05, "cell's_moment_μB": 2.0, "guest's_Hirshfeld_moment_μB": 1.74, "lowest_empty_level": {"over_the_film's_valence_edge_eV": -0.04, "share_on_the_guest": 0.72}, "atoms_within_3.6_Å_of_the_guest_xyz": "N -1.62 -0.15 -0.98; N 1.06 0.48 -1.54; N -0.71 0.07 1.80; N 1.88 -0.61 0.91; Al 1.98 -1.00 -0.94; Al -1.52 1.65 1.04; Al -0.53 0.07 -2.55; Al 0.72 -1.24 2.19; N -0.61 2.59 -0.28; Al 1.11 2.35 -1.02; N 1.01 -2.49 -1.24; N -0.42 -2.65 1.49; Al -1.80 -1.52 2.05; Al 2.68 1.04 1.24; Al -0.49 -3.18 -0.35; Al -2.87 -1.64 -0.73; Al -0.29 1.29 3.23; Al -3.26 0.84 -0.94; N 2.36 2.69 0.33"}, "cell 3": {"from_its_crystal_eV": 4.28, "charge_correction_in_that_eV": 1.49, "film's_bonds_changed": {"broken": {"Al–N": 3}, "made": {"Al–N": 2}}, "neighbours_Å": "N 1.79, N 1.84, N 2.15", "guest's_Bader_charge_e": 0.83, "cell's_moment_μB": 2.0, "guest's_Hirshfeld_moment_μB": 2.3, "highest_filled_level": {"over_the_film's_valence_edge_eV": -1.27, "share_on_the_guest": 0.3}, "atoms_within_3.6_Å_of_the_guest_xyz": "N -0.73 1.52 0.59; N 0.57 -1.61 -0.69; N 0.17 0.94 -1.93; Al -1.30 -1.84 -1.21; Al 1.20 -0.58 -2.19; Al 0.31 2.44 -0.90; Al 0.23 2.19 1.97; Al -2.52 1.28 1.22; Al -1.50 0.82 -2.65; Al -1.99 -1.76 1.80; Al 0.25 -3.23 0.18; N -2.71 -1.90 0.11; N -2.25 -0.80 -2.32; N 1.96 1.65 2.29; N -0.43 -2.89 1.83; N -2.45 -0.10 2.58; Al 3.00 1.80 0.76"}}}}, "doubts": ["Some of these results are doubtful; see the notes after them."], "notes_on_the_results": {"doubts": ["At charge −1, the cells' sites rank quite differently in PBEsol than in r²SCAN, so the mean there is probably too high, and its levels unsure.", "At charge +3 in cell 1, the program questions the state or energy in r²SCAN, r²SCAN+rVV10 and PBEsol (changed_orbitals).", "At charge +3 in cell 3, in r²SCAN, r²SCAN+rVV10, PBEsol and HSE06, a hole lies in the film, or in a new bond between its anions.", "At charge +3 in cell 3, in DD-PBE0, much of the spin lies in the film, away from the guest."]}, "run_times": ["the guest's starting places, by geometry alone, 3 runs: 9 to 10 s each on 4 vCPUs (AMD EPYC).", "relaxations with a learned potential, and not DFT, 30 runs (109 atoms): 3 to 17 s each on one shared H100.", "relaxations at each charge, in r²SCAN at the searches' cutoff, in our DFT code, 3 runs (109 atoms): 3,006 to 4,473 s each on 16 vCPUs (Intel Xeon).", "single points in r²SCAN, then r²SCAN+rVV10, then PBEsol, with the search for lower states, in our DFT code, 18 runs (108 to 109 atoms): 38 to 1,103 s each on 8 vCPUs (AMD EPYC, AMD EPYC 9755, Intel Xeon).", "single points in HSE06, then DD-PBE0, with the search for lower states, in our DFT code, 3 runs (108 atoms): 12 to 17 s each on one H200.", "single points in HSE06, then DD-PBE0, with the search for lower states, in our DFT code, 8 runs (109 atoms): 26 to 54 s each on one H100.", "relaxations of the film with the guest taken out, in r²SCAN at the searches' cutoff, in our DFT code, 3 runs (108 atoms): 200 to 388 s each on 4 vCPUs (AMD EPYC 9755, Intel Xeon).", "single points in r²SCAN, with the search for lower states, in our DFT code, 3 runs (108 atoms): 107 to 243 s each on 8 vCPUs (Intel Xeon).", "relaxations at each charge, in r²SCAN at the searches' cutoff, in our DFT code (109 atoms): 2,710 s on 4 vCPUs (Intel Xeon).", "single points in HSE06, then DD-PBE0, with the search for lower states, in our DFT code, 7 runs (109 atoms): 407 to 1,376 s each on 16 vCPUs (AMD EPYC, AMD EPYC 9755, Intel Xeon).", "the free atom in r²SCAN, in our DFT code (1 atoms): 367 s on 8 vCPUs (AMD EPYC).", "the free atom in r²SCAN+rVV10, in our DFT code (1 atoms): 169 s on 8 vCPUs (AMD EPYC).", "the free atom in PBEsol, in our DFT code (1 atoms): 37 s on 8 vCPUs (AMD EPYC).", "the free atom in HSE06, in our DFT code (1 atoms): 197 s on 8 vCPUs (AMD EPYC).", "the free atom in DD-PBE0, in our DFT code (1 atoms): 124 s on 8 vCPUs (AMD EPYC).", "the guest's own crystal, relaxed in r²SCAN, in our DFT code (2 atoms): 24 s on 8 vCPUs (AMD EPYC).", "the guest's own crystal, relaxed in r²SCAN+rVV10, in our DFT code (2 atoms): 17 s on 8 vCPUs (AMD EPYC).", "the guest's own crystal, relaxed in PBEsol, in our DFT code (2 atoms): 10 s on 8 vCPUs (AMD EPYC)."]}